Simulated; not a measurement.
{"formula": "LaFe2C3", "space_group": "Cmcm", "property": "altermagnetism and spin splitting", "method": {"name": "r²SCAN", "program": "dft", "known_error": "Its classing of a given order agreed with a second analysis for all 137 antiferromagnets in our tests, so it is as sure as the calculated order and structure."}, "notes": ["In the calculated order, spins are opposed in all of the Fe–Fe pairs at 2.43 Å and in none at 2.51 Å. The real crystal's pattern can be another.", "The remaining notes are on the crystal's structure and ground state.", "r²SCAN puts the magnetic metals Cr, Fe and Co too low in energy beside many of their compounds, so one that has been made can seem unstable, most of all where that element is among its competing phases.", "r²SCAN can give a metal moments that are too large, or that the real one lacks, and can choose the wrong order."], "caution": "The crystal's structure or ground state is in some doubt; see the notes after the results.", "values": {"is_altermagnet": false, "largest_spin_moment_within_a_sphere_μB": 1.55, "best_other_order_less_best_altermagnet_meV_per_magnetic_atom": -95}, "structure": {"cell": {"a": 6.511, "b": 9.644, "c": 4.869}, "sites": [["La", "4c", 0, 0.2101, 0.25], ["Fe", "8e", 0.3069, 0, 0], ["C", "4c", 0, 0.575, 0.25], ["C", "8g", 0.1056, 0.9218, 0.25]], "relaxed_in": "r²SCAN", "starting_structure": "a calculated one from the Alexandria database"}, "ground_state": {"method": "r²SCAN", "program": "dft", "energy_above_hull_meV_per_atom": 152, "magnetic_order": "antiferromagnetic"}, "notes_on_the_results": {"notes": ["It isn't an altermagnet, since a translation takes one spin's atoms to the other's, which makes the two spins' bands the same at every k-point. Of the orders that were searched, the best altermagnet lies 95 meV per Fe higher. That compares the best order of each sort on the structure and k-points of the search's rougher runs, and so leaves out what each gains by relaxing.", "The remaining notes are on the crystal's structure and ground state.", "In its magnetic order, a distortion strains the crystal by up to 0.4%, which is averaged out in the structure that is given."]}}